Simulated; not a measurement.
{"material": "amorphous Al₄₇Y₂₆Si₁₄B₁₃ oxynitride with 32% N", "nominal_atomic_percent": {"Al": 19.97, "B": 5.52, "N": 18.4, "O": 39.11, "Si": 5.95, "Y": 11.05}, "how_its_cells_were_made": "The learned potential PET-MAD-S 1.6 cooled 6 melts of about 100 atoms (starting temperature 4000 to 4200 K) at 110 to 120 K/ps, with its pressure corrected to DFT's, to 45% of their starting temperature, and then to 300 K in a few ps. VASP, in r²SCAN+rVV10 without spin, then relaxed each glass's atoms and volume at 0 K. Springs kept the hot anions from pairing. So fast a quench leaves more disorder than a real glass has, and the composition may really crystallise or unmix.", "caution": "Some of these results are doubtful; see the notes after them.", "cell": "Number 3 of 6. One cell's values scatter about the glass's.", "atoms_in_the_cell": {"Al": 20, "B": 5, "N": 18, "O": 39, "Si": 6, "Y": 11}, "structure": {"method": "A learned potential's quench, last relaxed in r²SCAN+rVV10 by our DFT code.", "cubic_cell_side_angstrom": 10.593, "positions_angstrom": {"Al": [[1.01, 4.24, 1.34], [8.47, 1.17, 2.14], [5.68, 7.41, 5.19], [9.01, 3.7, 0.18], [9.61, 6.05, 9.17], [5.38, 0.35, 2.58], [8.61, 10.33, 7.65], [8.65, 8.34, 10.5], [1.03, 1.46, 2.86], [8.02, 3.55, 2.98], [3.95, 7.33, 8.04], [10.0, 2.49, 7.99], [4.39, 8.27, 3.01], [9.55, 2.76, 4.9], [1.66, 7.19, 3.35], [10.45, 5.02, 6.32], [8.05, 4.3, 7.55], [5.04, 4.6, 6.44], [6.76, 6.47, 2.1], [10.09, 9.68, 5.52]], "B": [[1.93, 0.33, 5.1], [9.09, 5.65, 4.14], [5.53, 4.45, 3.85], [2.11, 6.06, 6.04], [3.13, 8.14, 5.58]], "N": [[10.23, 0.44, 1.96], [9.34, 5.52, 0.39], [9.35, 6.27, 5.41], [9.37, 4.31, 3.84], [8.14, 6.18, 7.9], [9.43, 3.47, 6.56], [4.55, 4.29, 4.7], [1.58, 4.76, 5.79], [6.65, 0.04, 7.3], [9.67, 8.27, 1.41], [9.49, 8.69, 6.94], [1.2, 2.33, 8.41], [7.94, 2.74, 1.33], [2.14, 7.18, 5.15], [2.11, 2.99, 2.25], [4.25, 8.59, 4.82], [2.55, 1.1, 6.14], [6.54, 4.62, 2.99]], "O": [[2.84, 8.03, 9.54], [1.49, 10.31, 8.63], [1.84, 5.03, 0.02], [9.0, 3.65, 9.01], [0.62, 6.0, 2.32], [4.3, 5.92, 9.08], [3.23, 8.63, 6.92], [9.17, 0.53, 6.06], [9.38, 0.96, 8.71], [4.62, 1.81, 1.94], [10.01, 7.75, 9.46], [7.13, 0.07, 2.41], [3.96, 3.55, 7.37], [5.4, 0.51, 4.36], [2.29, 0.6, 3.79], [0.46, 2.15, 4.36], [6.48, 4.01, 9.63], [5.12, 6.4, 6.57], [5.42, 5.81, 0.99], [2.53, 6.35, 7.37], [7.21, 8.01, 5.76], [1.05, 8.77, 3.0], [2.43, 0.87, 0.63], [0.25, 5.59, 8.02], [8.26, 1.94, 3.87], [7.88, 9.41, 9.29], [3.17, 7.15, 2.46], [5.91, 7.36, 3.37], [9.31, 9.46, 3.94], [5.72, 0.31, 9.88], [8.58, 6.42, 2.93], [6.51, 3.75, 6.95], [10.59, 2.99, 0.56], [1.17, 9.86, 5.51], [7.26, 7.43, 0.58], [3.86, 3.02, 10.48], [4.54, 9.56, 1.83], [5.35, 8.51, 8.76], [3.72, 0.84, 8.36]], "Si": [[3.2, 2.22, 1.17], [10.23, 9.37, 2.54], [2.15, 1.06, 7.82], [9.73, 6.57, 1.68], [6.36, 9.85, 8.8], [8.52, 7.3, 6.53]], "Y": [[1.02, 8.17, 7.99], [7.46, 10.52, 4.75], [5.79, 3.59, 0.99], [2.57, 3.06, 4.81], [5.43, 2.38, 8.53], [4.51, 10.46, 6.23], [3.34, 6.42, 0.41], [3.71, 9.97, 10.17], [0.38, 0.95, 10.27], [6.38, 6.22, 9.5], [2.26, 4.39, 8.5]]}}, "density": {"method": "The volume that VASP's r²SCAN+rVV10 gave after the learned potential's quench.", "known_error": "It was 4% from the measured density (root mean square) in 45 oxide glasses and dense films.", "g_per_cm3": 3.65}, "thermal_conductivity": {"method": "Calculated by the harmonic theory of Allen and Feldman, in r²SCAN+rVV10 without spin, by our plane-wave PAW DFT code. That relaxed the cell's atoms again at its volume, to 0.003 eV/Å, and found its force constants by perturbation theory, at 500 eV and Γ. They were interpolated to 4×4×4 wavevectors, with the long-ranged forces of the Born charges. A mode's diffusivity sums its couplings to the others by the heat flux, and we gave that sum's delta function a Gaussian's standard deviation of 1.5 meV, which is four spacings of the lower half of the modes. The modes have Bose–Einstein statistics, and the structure is frozen at every temperature. Anharmonicity, the long free paths of sound waves, any electrons' heat and a film's interfaces are left out.", "known_error": "It usually reads low, and it failed its check on films. For about 55 bulk oxide glasses at room temperature, it gave a median 0.8 of the measured value, and 0.65 to 1.1 for eight in ten. About a quarter of those were measured as diffusivities, which we multiplied by our own heat capacities. For 19 oxide and nitride films the median was 0.8 too, but that range was 0.5 to 1.6, and it predicted the changes between one laboratory's films no better than assuming none. In–Zn and In–Ga–Zn oxides read 0.45 to 0.75, and no oxide of Hf or Zr could be checked. Other temperatures are nearly unchecked, and the cold values can be much lower still, as Si₃N₄'s was at 100 K.", "at_300_k_w_per_m_k": 0.931, "along_x_y_and_z_at_300_k_w_per_m_k": [0.963, 0.87, 0.961], "by_temperature_w_per_m_k": {"100 K": 0.416, "150 K": 0.608, "200 K": 0.751, "250 K": 0.855, "300 K": 0.931, "400 K": 1.03, "500 K": 1.09, "600 K": 1.13}}, "dielectric_response": {"method": "Perturbation theory in r²SCAN+rVV10 by our DFT code, on a shifted 2×2×2 mesh, with the ions' part from the harmonic modes at Γ. One soft mode can dominate that part in a cell.", "known_error": "These weren't themselves checked against measurements. In 356 oxide cells both constants were a median 2% above those of a method in VASP, whose static constant erred by about 25% against measured oxides. That one was 1.6 to 1.8 times too high for five of nine films with much La or Zr, and only 0.4 to 0.6 of the four highest measured constants, those of Nb₂O₅, SrTa₂O₆, LaLuO₃ and a bismuth borate.", "electronic_dielectric_constant": 3.51, "static_dielectric_constant": 11.0, "mean_born_charges_e": {"Al": 2.71, "B": 1.93, "N": -2.32, "O": -2.07, "Si": 3.13, "Y": 3.61}}, "notes_on_the_results": {"caution": ["In this cell, as last relaxed in r²SCAN+rVV10 by our DFT code, boron has only two neighbours within 2 Å at 1 of 5 sites. The learned potential's fast quench often leaves such atoms, which a real glass needn't have. In r²SCAN+rVV10, cells with them typically have a harmonic mode at 1,800 to 2,100 cm⁻¹, which cells without them lack."]}, "run_times": ["r²SCAN+rVV10 relaxation, perturbation theory with a field and Allen–Feldman sums in our DFT code (99 atoms): 451 s on 16 vCPUs (AMD EPYC)."]}